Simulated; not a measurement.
{"formula": "ScTi2Ir3", "space_group": "P4/mmm", "property": "Mössbauer parameters", "of": {"nucleus": "193Ir"}, "method": {"name": "r²SCAN", "program": "dft", "known_error": "These runs use's own PAW data, which differ from the ground state's."}, "notes": ["Spin–orbit coupling is left out, which can move the gradients at and beside Ir. In our tests it moved some heavy elements' by next to nothing, and Bi's in Bi₂Se₃ by over half."], "structure": {"cell": {"a": 2.996, "c": 10.372}, "sites": [["Sc", "1a", 0, 0, 0], ["Ti", "2g", 0, 0, 0.3371], ["Ir", "1d", 0.5, 0.5, 0.5], ["Ir", "2h", 0.5, 0.5, 0.1879]], "relaxed_in": "r²SCAN", "starting_structure": "a calculated one from the Alexandria database"}, "values": {"sites": {"Ir1": {"isomer_shift_mm_per_s": 1.2, "quadrupole_splitting_mm_per_s": -0.96, "Vzz_1e21_V_per_m2": -6.23, "asymmetry": 0, "Vzz_axis": "along c"}, "Ir2": {"isomer_shift_mm_per_s": 1.33, "quadrupole_splitting_mm_per_s": 1.24, "Vzz_1e21_V_per_m2": 8.06, "asymmetry": 0, "Vzz_axis": "along c"}}, "mean_isomer_shift_mm_per_s": 1.28}, "ground_state": {"method": "r²SCAN", "program": "dft", "energy_above_hull_meV_per_atom": 19, "magnetic_order": "none"}, "notes_on_the_results": {"notes": ["The parameters are for atoms at rest. Velocities are for the γ ray of 73 keV. The splitting has the sign of eQVzz, for the ground level's tabulated quadrupole moment Q of +751 mb (Stone, IAEA, INDC(NDS)-0833, 2021). A site's number counts its element's sites in the structure's order.", "By Löwdin's projections in the DFT code, Ir1's d orbitals hold 7.99 electrons, and dxy + dx²−y² − (dxz + dyz)/2 − dz² is −0.09, with z along the axis of Vzz; Ir2's d orbitals hold 8.04 electrons, and dxy + dx²−y² − (dxz + dyz)/2 − dz² is −0.15, with z along the axis of Vzz. These counts move charge from anions to cations, so they compare only between sites with like neighbours, and to about 0.03 electron. A positive imbalance makes Vzz more positive, but uneven p orbitals, which aren't counted, often outweigh it.", "The isomer shift is against Ir metal, from the density at the nucleus by a straight line that is fitted to the measured shifts of 7 sites. So few sites make the known error itself unsure, and five of them are complex ions, which we calculated in salts of our own choice."]}, "run_times": {"this_property": ["r²SCAN single point with electric field gradients (6 atoms, 4,332 k-points): 27 s on 4 vCPUs (Intel Xeon).", "r²SCAN single point with electric field gradients on a coarser k-mesh as a check (6 atoms, 1,936 k-points): 16 s on 4 vCPUs (Intel Xeon).", "r²SCAN single point (6 atoms, 972 k-points): 11 s on 4 vCPUs (AMD EPYC).", "Together these used 3.6 vCPU-minutes."]}}